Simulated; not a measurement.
{"formula": "CaBePu2N4", "space_group": "Cmcm", "property": "orbital make-up of the electronic states", "method": {"name": "r²SCAN, with Löwdin's projections of the states", "program": "our DFT code", "known_error": "In our tests on 61 crystals, our DFT code and VASP agreed within 0.05 eV on a centre and 1 point on a share nine times in ten, but another choice of orbitals often changes a share by 10 to 60% of itself, and typically moves a centre by 0.1 eV, or by 0.3 for an early metal's d and 0.7 for a metal's p."}, "notes": ["Our DFT code projects the states on free atoms' orbitals, made orthogonal by Löwdin's method, and our own script averages over energy, so counts and shares are approximate.", "A shell's centre is the mean energy of the middle 80% of its filled states, over all its element's atoms, and its marks are the means around their 10% and 90% points. Its count includes its share of the bonds, so a formally empty shell has one too.", "What a shell has below the lowest energy that is counted, as in the 2s bands of N, O and F, is left out, so its count can be short.", "Energies are from the Fermi level, and states are counted down to −12 eV. A shell may have gaps between its marks, so its centre is a mean and needn't be a level. Weight in a distant band can pull a mark far out, and the centre too.", "In reality the 5f states of Pu are much changed by spin–orbit coupling and by correlation, which are left out, so their figures are only a rough guide.", "Densities of states are of both spins, and are converged to about 5%, except beside narrow peaks and in dips. Those at the Fermi level are averaged over about 0.1 eV, so beside a steep edge they take in its tail.", "The rest of the states lies in shells that aren't named, such as most elements' outer s, or in no orbital, as between the atoms. Most metals' empty p shells aren't projected on, so their neighbours' counts and shares take in part of that weight.", "The empty d shell of Ca is projected on for the shares, and not for the counts.", "The d shells of Ca and Pu are wide enough to take in part of the neighbours' states, so their weight in the filled states and at the Fermi level can be too high.", "The remaining notes are on the crystal's structure and ground state.", "A partly filled 5f shell has several states in r²SCAN, and a calculation can end in one that is up to 0.1 eV per atom above the lowest, with another gap and another ranking of the magnetic orders. In our tests, r²SCAN's volumes for metals with moments on plutonium ran from 6% too small to 10% too large.", "The ground state's moments on plutonium are the spins alone, without the orbital moments that spin–orbit coupling brings. The real moments on plutonium, and their order, may be quite different, and in many such metals they vanish.", "DFT can miss strong correlation in the 5f bands of plutonium, so the real states at the Fermi level may be quite different.", "r²SCAN can give a metal moments that are too large, or that the real one lacks, and can choose the wrong order."], "caution": "The crystal's structure or ground state is in some doubt; see the notes after the results.", "values": {"filled_shells": {"Pu 6d": {"electrons_per_atom": 1.7, "centre_eV": -3.74, "lower_mark_eV": -5.4, "upper_mark_eV": -1.7}, "Pu 5f": {"electrons_per_atom": 5.0, "centre_eV": -1.53, "lower_mark_eV": -3.3, "upper_mark_eV": -0.5}, "N 2p": {"electrons_per_atom": 4.0, "centre_eV": -3.28, "lower_mark_eV": -5.0, "upper_mark_eV": -1.8}}, "states_at_the_fermi_level_per_eV_per_atom": 0.14, "mean_states_per_eV_per_atom_in_ranges_from_the_fermi_level": {"−1.5 to 0 eV": 0.63, "−0.3 to 0 eV": 0.14, "0 to 0.3 eV": 0.24, "0 to 1.5 eV": 0.54}, "shares_at_the_fermi_level_percent": {"Pu 5f": 77, "Pu 6d": 9, "N 2p": 9, "Ca 3d": 2, "the rest": 4}, "states_at_the_fermi_level_per_eV_per_atom_of_its_element": {"Ca 3d": 0.021, "Pu 6d": 0.051, "Pu 5f": 0.43, "N 2p": 0.024}}, "structure": {"cell": {"a": 3.455, "b": 11.242, "c": 11.173}, "sites": [["Ca", "4c", 0, 0.0974, 0.25], ["Be", "4c", 0, 0.8142, 0.25], ["Pu", "8f", 0, 0.3683, 0.0567], ["N", "4a", 0, 0, 0], ["N", "4c", 0, 0.4203, 0.25], ["N", "8f", 0, 0.2595, 0.6215]], "relaxed_in": "r²SCAN", "starting_structure": "a calculated one from the Alexandria database"}, "ground_state": {"method": "r²SCAN", "program": "our DFT code", "energy_above_hull_meV_per_atom": 40, "magnetic_order": "ferromagnetic"}, "notes_on_the_results": {"notes": ["Within 1.5 eV of the Fermi level the density of states, per eV and atom and averaged over about 0.1 eV, is highest (1.04) at −1.40 eV. It stays above half of that from −1.63 to −0.48 eV, which reaches beyond those 1.5 eV. Within 1.5 eV of the Fermi level it is lowest (0.11) at −0.10 eV.", "The remaining notes are on the crystal's structure and ground state.", "The ground state's bands, in r²SCAN, touch or overlap only slightly, and that functional can close a real gap."]}, "run_times": {"this_property": ["Our DFT code, r²SCAN single point with density of states, 2 runs (16 atoms, 484 k-points, 2,400-point k-mesh for the density of states, spin-polarised): 4.7 to 4.9 min each on 16 vCPUs (Intel Xeon).", "Of these, the runs added for the analysis of the shells (methods run: r²SCAN) used 78 vCPU-minutes.", "Of these, the runs added for the analysis of the Fermi level (methods run: r²SCAN) used 75 vCPU-minutes.", "A calculation may also rest on runs that weren't added for it."]}}